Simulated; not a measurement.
{"formula": "MgZnSe2", "space_group": "I-42d", "property": "point defect", "of": {"defect": "Zn on Mg's site"}, "method": {"name": "r²SCAN+rVV10 supercell at one k-point, searched from several starting structures in PBEsol, corrected for its size, and set against HSE06's band edges", "program": "VASP 6.6.1, with our DFT code for the band edges and the permittivity, and pydefect 0.10.1 for the correction", "known_error": "This sort of defect wasn't checked systematically, but donors' levels deeper than 0.1 eV were 0.4 eV from measured ones on average, and anion vacancies' 0.6 eV; formation energies were 0.5 eV off for Schottky and Frenkel pairs, nearly all in halides, and a like calculation of neutral oxygen vacancies was 0.8 eV off."}, "notes": ["Charges from +2 to −2 were calculated, in a supercell of 48 atoms whose images lie 10.8 Å apart. There, at one mean-value k-point, away from Γ, VASP relaxed 15 defect structures with PBEsol, and then, with r²SCAN+rVV10, the best at each charge that the defect held. A relaxation stops, often at its first step in the second functional, once it is predicted to gain under 4 meV more in the first or 8 meV in the second, and that gain is counted. One that runs out of steps may have up to 50 meV left. The size correction (after Kumagai and Oba) uses a static permittivity of 7.8 to 7.9 by axis.", "An electron that might trap itself beside it wasn't sought. Only the nearest neighbours are listed, so longer bonds may be left out. HSE06 often makes so wide a gap too narrow, by a few tenths of an eV or, in the widest, by over 2 eV, so levels may lie further from one edge or both than is given, and one just inside the true gap may be missed. The edges' error also passes into the formation energies of charged states, and of those with a shallow or localised carrier.", "The remaining notes are on the crystal's structure and ground state.", "The gap in r²SCAN+rVV10 is typically 20 to 30% too narrow, by our tests."], "caution": "Some of these results are doubtful; see the notes after them.", "values": {"host_band_gap_eV": 3.06, "stable_charges": [0], "transition_levels": [], "formation_energy_with_fermi_level_at_valence_band_top_eV": {"+2": 0.69, "0": 0.0}, "formation_energy_with_fermi_level_in_mid_gap_eV": 0.0, "growth_for_these_energies": {"favours_the_defect": "most", "chemical_potentials_from_elements_at_0_K_eV": {"Zn": 0.0, "Mg": -1.29}, "in_equilibrium_with": ["the phases into which the crystal would decompose, in its place", "solid ZnSe from the Materials Project"]}}, "structure": {"cell": {"a": 5.8, "c": 11.514}, "sites": [["Mg", "4a", 0, 0, 0], ["Zn", "4b", 0, 0, 0.5], ["Se", "8d", 0.2657, 0.25, 0.125]], "relaxed_in": "r²SCAN+rVV10", "starting_structure": "a calculated one from the Alexandria database"}, "ground_state": {"method": "r²SCAN+rVV10", "program": "our DFT code", "energy_above_hull_meV_per_atom": 25, "magnetic_order": "none"}, "notes_on_the_results": {"notes": ["Aligned by the mean electrostatic potential, HSE06's valence-band top lies 0.34 eV below r²SCAN+rVV10's, and its conduction-band bottom 0.15 eV above r²SCAN+rVV10's, whose gap is 2.57 eV with the supercell's settings. Unless it is said below, a deep level stays put while those edges move, so its depth changes by that edge's shift.", "The defect is neutral at every Fermi level, with no level in the gap. No positive state was found to be stable in the gap (though the crossing (+2/0) lies only 0.35 eV inside the valence band).", "At a charge of 0, it has 4 Se at 2.46 Å, where Mg had 4 Se at 2.56 Å.", "At a charge of +2 it or the atoms near it can rearrange, but the best such structure that was found misses being stable by 0.69 eV where it comes nearest: it has 4 Se at 2.36 to 2.62 Å, where Mg had 4 Se at 2.56 Å, and lies 0.6 Å off the site, and 2 Se atoms have moved 0.7 to 1.0 Å off their sites.", "These energies put the crystal 25 meV per atom above its competing phases of other formulas, which is within the functional's error, so it is taken as level with them, which narrows the chemical potentials' range or fixes them.", "Another form of this crystal is 1 meV per atom lower, so this one may be unstable to a distortion that this supercell can't hold."]}, "run_times": {"this_property": ["Our DFT code, r²SCAN single point, 2 runs (8 atoms): 7 s (75 k-points) and 12 s (200 k-points) on 4 vCPUs (AMD EPYC).", "Our DFT code, r²SCAN single point with band energies, 3 runs (8 atoms): from 9 s (75 k-points, bands at 3 k-points) to 16 s (75 k-points, bands at 49 k-points) on 4 vCPUs (AMD EPYC), summing to 34 s.", "Our DFT code, HSE06 single point (8 atoms, 75 k-points): 32 s on 16 vCPUs (AMD EPYC).", "Our DFT code, r²SCAN DFPT Γ-point phonons, permittivity and Born charges with their ground state (8 atoms, 75 k-points, further k-points of its own for the field's response): 28 s on 16 vCPUs (AMD EPYC).", "pydefect, finite-size charge corrections, 16 runs: 3 to 4 s each on 4 vCPUs (AMD EPYC), summing to 52 s.", "Its runs, timed or not, include those on the perfect crystal, and any on an element, but not those behind its hull of competing phases."]}}